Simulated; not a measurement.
{"material": "amorphous TiO₂", "defect": "Ir in place of Ti", "method": "These results are calculated by density functional theory, in the hybrid HSE06 unless a key names another functional. The film is modelled by 6 periodic cells, with no surface, which were chosen from 8 for a low energy and a wide gap. First the learned potential PET-MAD-S 1.6 quenched them from the melt at about 50 K/ps, with springs to keep hot anions from pairing. r²SCAN then aged each by keeping whichever of over 100 local disturbances lowered it, and r²SCAN+rVV10 relaxed it to zero stress. Plain r²SCAN then relaxed its atoms once more. Each site is a random Ti atom of a cell. The film only relaxes about the defect, and isn't melted or annealed with it, so an impurity that was there during growth may be bonded otherwise. Our plane-wave PAW DFT code relaxed each charge at fixed volume and spin, first in r²SCAN (500 eV) from distorted starts and from the neighbouring charges' structures, and then in HSE06 (450 eV) from the best of those, at Γ. Spin–orbit coupling and zero-point motion are left out. Charged cells have Kumagai and Oba's correction, and vertical levels that of Gake et al., both in our own code, with the film's dielectric constants from perturbation theory in r²SCAN, at Γ in one to three of its cells.", "known_error": "In our tests, mostly on vacancies, H and main-group guests in oxides and nitrides, a site's thermodynamic level in HSE06 moved by 0.05 eV in VASP at the same structures (root mean square), by 0.2 in a cell four times as large, and by 0.2 with 60% more starts, which moved a mean of six sites by 0.1. Most hardly moved, and a few by 1 eV or more. Those starts moved HSE06's vertical levels by 0.4 eV, and formation energies in both HSE06 and r²SCAN by 0.2, apart from two sites in Si₃N₄. Where we compared them, HSE06's gaps of such cells lay from about 1.5 eV under measured ones (SiO₂ and AlN) to about 1 over (Nb₂O₅), so whether a level near an edge is in a real film's gap isn't settled.", "check_against_measurements": "In HSE06, eleven vertical levels in amorphous oxides were 0.9 eV from measured absorption, photoemission and detrapping energies (root mean square), which misses our bar of 0.6, though an absorption also has the attraction that these leave out. The error in a change was 1.2 eV, against 2.1 for predicting none. HSE06's thermodynamic levels in two silicate glasses failed against redox potentials in melts: under 80% of pairs were in order, and changes were worse than predicting none. A melt compensates each charge and these cells don't, and the errors follow the defect's charge, by about 1 eV for each unit.", "definitions": "A level is the Fermi level at which two relaxed charges are equal in energy, whatever barrier lies between them. A vertical level keeps the atoms of its first charge, and has no attraction between electron and hole. Each method's edges are its own highest filled and lowest empty levels of the same cell with nothing added. They can be tail states, and they and the film's own traps can lie on the miscoordinated atoms that a fast quench leaves. U is the level at which a charge gains an electron less that at which it loses one. It is given only at sites where every carrier is on or beside the defect, and the spin on the Ir changes in both steps with no bond between anions made or broken, so its mean needn't be the difference of the mean levels. A carrier counts as spread if under about half of it lies in a sphere of 15 atoms' volume. So small a cell can't hold a shallow, hydrogen-like state. A state with no unpaired electron is spin-restricted. Each method has its own state of each charge, which is the lowest that it found, except that one with a spread carrier has to be 0.7 eV lower to count, and one with a carrier trapped elsewhere 0.5 eV. Charges that weren't tried can be lower, as the film itself can trap further carriers. A bond is any contact within 0.45 Å of the covalent radii's sum that no third atom bridges at over 80°. Formation energies have the Fermi level at the method's own valence edge, and exchange atoms with fcc Ir and ω-Ti. They leave out what the glass itself gained, where undoing the defect shows a gain. If the Ir held all the change, its formal valence would be the charge plus 4. An atom's spin or share is that in its Voronoi cell.", "charges_tried": ["+1", "0", "−1", "−2", "−3"], "site": "6 of 6", "place_angstrom": [4.27, 4.63, 0.94], "bonds_of_the_Ti_that_was_there_in_r2scan": "O at 1.74, O at 1.90, O at 1.90, O at 1.92, O at 1.99 Å", "the_host_cells_atoms_by_number_of_bonds_in_r2scan": {"O": {"2": 15, "3": 45, "4": 12}, "Ti": {"5": 8, "6": 23, "7": 5}}, "structure_before_relaxing_made_from_the_r2scan_host": {"lattice_angstrom": [[10.582, -0.169, -0.152], [-0.168, 10.951, 0.12], [-0.153, 0.122, 10.548]], "positions_angstrom": {"O1": [-0.01, 3.15, 8.22], "O2": [9.37, 5.27, 8.88], "O3": [4.66, -0.02, 1.69], "O4": [3.52, 3.83, 6.7], "O5": [1.16, 2.45, 2.52], "O6": [7.96, 3.39, 7.78], "O7": [9.93, 7.89, 6.51], "O8": [0.43, 7.26, 8.75], "O9": [1.83, 9.92, 9.15], "O10": [1.32, 9.81, 6.56], "O11": [4.61, 10.17, 10.16], "O12": [5.74, 5.97, 4.16], "O13": [5.62, 3.78, 8.56], "O14": [8.03, 3.57, 0.27], "O15": [0.67, 0.61, 4.63], "O16": [9.16, 1.46, 3.09], "O17": [7.42, 1.65, 5.21], "O18": [1.47, 5.74, 0.22], "O19": [4.72, 2.76, 0.78], "O20": [10.18, -0.33, 0.87], "O21": [1.76, 2.77, 5.14], "O22": [5.36, 8.09, 8.54], "O23": [0.26, 4.29, 3.61], "O24": [9.64, 9.71, 8.53], "O25": [5.68, 10.99, 4.35], "O26": [4.63, 3.5, 3.89], "O27": [6.1, 4.71, 1.46], "O28": [6.47, 1.17, 0.17], "O29": [2.71, 4.11, 1.88], "O30": [10.23, 8.82, 3.35], "O31": [8.55, 1.42, 9.38], "O32": [7.33, 10.29, 2.22], "O33": [3.77, 10.02, 7.43], "O34": [6.11, 7.77, 0.71], "O35": [7.59, 6.44, 2.45], "O36": [2.42, 8.8, 2.45], "O37": [0.41, 1.0, 9.59], "O38": [1.6, 11.02, 2.26], "O39": [7.51, 7.66, 5.13], "O40": [1.88, 4.78, 8.23], "O41": [8.64, 7.13, 0.03], "O42": [3.81, 5.35, 9.89], "O43": [2.73, 7.62, 7.74], "O44": [9.64, 6.5, 4.27], "O45": [8.19, 5.31, 6.35], "O46": [0.36, 5.3, 6.32], "O47": [4.0, 1.53, 8.75], "O48": [7.36, 9.68, 10.12], "O49": [9.75, 5.23, 1.09], "O50": [1.84, 1.57, 7.21], "O51": [6.51, 9.68, 6.74], "O52": [2.88, 5.04, 4.55], "O53": [3.11, 10.13, 4.9], "O54": [6.7, 5.86, 9.69], "O55": [5.56, 5.92, 6.8], "O56": [6.58, 1.99, 2.82], "O57": [8.51, 10.13, 4.84], "O58": [3.34, 1.38, 3.77], "O59": [4.65, 8.32, 5.73], "O60": [1.79, 7.45, 5.09], "O61": [7.66, 7.31, 7.89], "O62": [5.93, 3.48, 5.94], "O63": [0.57, 8.12, 0.8], "O64": [5.29, 8.68, 2.81], "O65": [2.96, 7.82, 10.3], "O66": [0.15, 3.09, 0.41], "O67": [2.66, 1.29, 0.13], "O68": [7.97, 4.11, 4.16], "O69": [9.87, 2.75, 5.64], "O70": [4.68, 1.25, 6.09], "O71": [1.31, 6.26, 2.64], "O72": [4.0, 6.35, 1.9], "Ti73": [6.78, 5.05, 8.0], "Ti74": [7.83, 5.43, 0.76], "Ti75": [2.17, 0.76, 5.47], "Ti76": [6.95, 7.91, 9.56], "Ti77": [10.16, 6.58, 10.28], "Ti78": [2.37, 7.3, 1.41], "Ti79": [5.65, 1.98, 4.56], "Ti80": [6.58, 2.72, 1.18], "Ti81": [0.74, 4.36, 1.75], "Ti82": [4.63, 4.91, 5.28], "Ti83": [11.09, 9.3, 1.92], "Ti84": [7.84, 5.87, 4.22], "Ti85": [0.95, 1.36, 0.87], "Ti86": [-0.04, 2.32, 4.13], "Ti87": [3.79, 9.01, 8.99], "Ti88": [0.86, 6.01, 4.39], "Ti89": [5.02, 10.27, 5.98], "Ti90": [7.78, 0.33, 3.63], "Ti91": [4.69, 2.73, 7.41], "Ti92": [8.13, 3.26, 5.85], "Ti93": [9.2, 3.14, 9.23], "Ti94": [3.24, 10.59, 3.04], "Ti95": [9.7, 6.07, 7.18], "Ti96": [6.29, 7.83, 6.63], "Ti97": [2.78, 3.29, 3.62], "Ti98": [9.21, 8.47, 4.88], "Ti99": [4.68, 1.02, -0.04], "Ti100": [2.35, 6.23, 9.11], "Ti101": [1.21, 3.59, 6.98], "Ti102": [0.48, 9.05, 8.02], "Ti103": [9.09, -0.21, 9.76], "Ti104": [2.06, 0.79, 8.9], "Ti105": [2.75, 8.54, 6.1], "Ti106": [5.65, 6.99, 2.47], "Ti107": [5.99, 9.63, 1.24], "Ir108": [4.27, 4.63, 0.94]}}, "gap_in_hse06_ev": 4.19, "gap_in_r2scan_ev": 2.93, "levels": [{"charges": "+1/0", "above_valence_edge_in_hse06_ev": 2.04, "below_conduction_edge_in_hse06_ev": 2.15, "above_valence_edge_in_r2scan_ev": 1.37}, {"charges": "0/−1", "above_valence_edge_in_hse06_ev": 2.2, "below_conduction_edge_in_hse06_ev": 1.98, "above_valence_edge_in_r2scan_ev": 1.55}, {"charges": "−1/−2", "above_valence_edge_in_hse06_ev": 3.87, "below_conduction_edge_in_hse06_ev": 0.31, "above_valence_edge_in_r2scan_ev": 3.11}, {"charges": "−2/−3", "above_valence_edge_in_hse06_ev": 3.73, "below_conduction_edge_in_hse06_ev": 0.46, "above_valence_edge_in_r2scan_ev": 2.93}, {"charges": "−1/−3", "above_valence_edge_in_hse06_ev": 3.8, "below_conduction_edge_in_hse06_ev": 0.39, "above_valence_edge_in_r2scan_ev": 3.02}], "vertical_levels": [{"from_charge": "+1", "to_charge": "0", "above_valence_edge_in_hse06_ev": 3.33, "below_conduction_edge_in_hse06_ev": 0.86}, {"from_charge": "0", "to_charge": "+1", "above_valence_edge_in_hse06_ev": 0.93, "below_conduction_edge_in_hse06_ev": 3.26}, {"from_charge": "0", "to_charge": "−1", "above_valence_edge_in_hse06_ev": 2.99, "below_conduction_edge_in_hse06_ev": 1.2}, {"from_charge": "−1", "to_charge": "0", "above_valence_edge_in_hse06_ev": 1.43, "below_conduction_edge_in_hse06_ev": 2.75}, {"from_charge": "−2", "to_charge": "−1", "above_valence_edge_in_hse06_ev": 2.32, "below_conduction_edge_in_hse06_ev": 1.86}, {"from_charge": "−3", "to_charge": "−2", "above_valence_edge_in_hse06_ev": 2.69, "below_conduction_edge_in_hse06_ev": 1.49}], "u_by_charge_in_hse06_ev": {"0": 0.17, "−1": 1.67, "−2": -0.14}, "states_in_hse06": [{"charge": "+1", "unpaired_electrons": 2, "carriers": "on or beside the defect", "lowest_of_the_charges_tried_at_fermi_levels": "below 2.04 eV", "formation_energy_in_r2scan_ev": 7.71, "correction_included_in_hse06_ev": 0.15, "bonds_of_the_added_Ir": "O at 1.76, O at 1.94, O at 1.95, O at 1.95, O at 2.01, O at 2.17 Å", "atoms_with_most_spin": [{"atom": "Ir108", "spin": 0.91}, {"atom": "O42", "spin": 0.85, "from_the_added_atom_angstrom": 1.8, "bonds": "Ir at 1.76, Ti at 2.49 Å"}], "other_minima": [{"uncorrected_energy_over_this_in_hse06_ev": 0.28, "unpaired_electrons": 0}], "unpaired_electrons_tried_in_either_method": [0, 2, 4], "starts": {"HSE06": 2, "r²SCAN": 11}, "largest_force_ev_per_angstrom": 0.023, "relaxed_positions_of_atoms_that_moved_over_0.15_angstrom": {"O13": [5.63, 3.89, 8.41], "O14": [8.12, 3.5, 0.14], "O19": [4.9, 2.71, 0.81], "O21": [1.62, 2.8, 5.21], "O26": [4.6, 3.72, 3.47], "O27": [6.37, 4.48, 1.49], "O28": [6.5, 0.97, 0.22], "O34": [6.08, 7.94, 0.76], "O36": [2.47, 8.64, 2.43], "O38": [1.8, 10.9, 2.34], "O40": [2.12, 4.8, 8.34], "O42": [3.96, 5.17, 10.36], "O58": [3.48, 1.64, 4.09], "O62": [5.78, 3.53, 5.68], "O64": [5.04, 8.83, 2.8], "O65": [3.04, 7.67, 10.27], "O69": [9.69, 2.7, 5.59], "O70": [4.9, 1.25, 6.21], "O72": [4.03, 6.36, 2.06], "Ti78": [2.34, 7.14, 1.38], "Ti79": [5.46, 2.02, 4.39], "Ti80": [6.78, 2.55, 1.14], "Ti94": [3.46, 10.17, 2.98], "Ti100": [2.2, 6.37, 9.08], "Ti101": [1.37, 3.67, 7.05], "Ti106": [5.62, 7.2, 2.49], "Ti107": [6.08, 9.85, 1.15], "Ir108": [4.42, 4.49, 1.45]}}, {"charge": "0", "unpaired_electrons": 1, "carriers": "on or beside the defect", "lowest_of_the_charges_tried_at_fermi_levels": "above 2.04 eV and below 2.20 eV", "formation_energy_in_r2scan_ev": 9.08, "bonds_of_the_added_Ir": "O at 1.90, O at 1.93, O at 1.93, O at 1.97, O at 2.02, O at 2.13 Å", "atoms_with_most_spin": [{"atom": "Ir108", "spin": 0.61}, {"atom": "O42", "spin": 0.16, "from_the_added_atom_angstrom": 1.9, "bonds": "Ti at 1.80, Ir at 1.90 Å"}, {"atom": "O27", "spin": 0.1, "from_the_added_atom_angstrom": 1.9, "bonds": "Ti at 1.90, Ir at 1.93, Ti at 2.01 Å"}], "other_minima": [{"uncorrected_energy_over_this_in_hse06_ev": 0.84, "unpaired_electrons": 3}], "unpaired_electrons_tried_in_either_method": [1, 3, 5], "starts": {"HSE06": 2, "r²SCAN": 12}, "largest_force_ev_per_angstrom": 0.043, "relaxed_positions_of_atoms_that_moved_over_0.15_angstrom": {"O13": [5.63, 3.88, 8.39], "O14": [8.11, 3.51, 0.16], "O19": [4.9, 2.73, 0.74], "O26": [4.61, 3.72, 3.44], "O27": [6.35, 4.5, 1.46], "O28": [6.49, 0.96, 0.22], "O34": [6.09, 7.94, 0.76], "O36": [2.44, 8.66, 2.49], "O38": [1.8, 10.91, 2.33], "O42": [3.85, 5.21, 10.26], "O58": [3.48, 1.62, 4.06], "O62": [5.74, 3.53, 5.66], "O64": [5.02, 8.84, 2.79], "O69": [9.7, 2.71, 5.58], "O70": [4.86, 1.25, 6.2], "O72": [4.02, 6.39, 2.05], "Ti79": [5.45, 2.02, 4.38], "Ti80": [6.75, 2.56, 1.12], "Ti82": [4.67, 5.01, 5.18], "Ti94": [3.44, 10.19, 3.01], "Ti100": [2.6, 6.1, 9.32], "Ti106": [5.6, 7.2, 2.47], "Ti107": [6.05, 9.86, 1.15], "Ir108": [4.42, 4.49, 1.47]}}, {"charge": "−1", "unpaired_electrons": 0, "carriers": "on or beside the defect", "lowest_of_the_charges_tried_at_fermi_levels": "above 2.20 eV and below 3.80 eV", "formation_energy_in_r2scan_ev": 10.63, "correction_included_in_hse06_ev": -0.08, "bonds_of_the_added_Ir": "O at 1.96, O at 1.98, O at 1.99, O at 2.00, O at 2.03, O at 2.15 Å", "unpaired_electrons_tried_in_either_method": [0, 2, 4], "starts": {"HSE06": 1, "r²SCAN": 11}, "largest_force_ev_per_angstrom": 0.04, "relaxed_positions_of_atoms_that_moved_over_0.15_angstrom": {"O13": [5.64, 3.87, 8.4], "O14": [8.13, 3.47, 0.12], "O19": [4.89, 2.73, 0.8], "O26": [4.65, 3.72, 3.55], "O27": [6.42, 4.49, 1.47], "O28": [6.49, 0.98, 0.21], "O29": [2.54, 4.07, 1.88], "O34": [6.07, 7.93, 0.75], "O38": [1.8, 10.91, 2.32], "O40": [2.04, 4.71, 8.3], "O42": [3.86, 5.25, 10.27], "O58": [3.49, 1.61, 4.01], "O62": [5.81, 3.51, 5.71], "O64": [5.02, 8.84, 2.78], "O69": [9.71, 2.71, 5.57], "O70": [4.85, 1.25, 6.19], "O72": [3.98, 6.4, 2.1], "Ti79": [5.48, 2.02, 4.4], "Ti80": [6.75, 2.58, 1.14], "Ti94": [3.44, 10.19, 3.0], "Ti100": [2.66, 6.04, 9.35], "Ti101": [1.33, 3.66, 7.05], "Ti106": [5.58, 7.17, 2.49], "Ti107": [6.03, 9.84, 1.16], "Ir108": [4.42, 4.5, 1.55]}}, {"charge": "−2", "unpaired_electrons": 1, "carriers": "on or beside the defect", "formation_energy_in_r2scan_ev": 13.74, "correction_included_in_hse06_ev": -0.06, "bonds_of_the_added_Ir": "O at 1.95, O at 2.00, O at 2.00, O at 2.04, O at 2.20 Å", "atoms_with_most_spin": [{"atom": "Ir108", "spin": 0.68}], "other_minima": [{"uncorrected_energy_over_this_in_hse06_ev": 0.97, "unpaired_electrons": 3, "carriers": "some trapped elsewhere in the film"}], "unpaired_electrons_tried_in_either_method": [1, 3], "starts": {"HSE06": 2, "r²SCAN": 13}, "largest_force_ev_per_angstrom": 0.045, "relaxed_positions_of_atoms_that_moved_over_0.15_angstrom": {"O14": [8.11, 3.46, 0.17], "O27": [6.4, 4.48, 1.5], "O28": [6.47, 1.0, 0.22], "O29": [2.53, 4.12, 1.83], "O72": [3.93, 6.45, 2.04], "Ti80": [6.71, 2.59, 1.17], "Ti100": [2.53, 6.12, 9.25], "Ir108": [4.4, 4.55, 1.46]}}, {"charge": "−3", "unpaired_electrons": 0, "carriers": "on or beside the defect", "lowest_of_the_charges_tried_at_fermi_levels": "above 3.80 eV", "formation_energy_in_r2scan_ev": 16.67, "correction_included_in_hse06_ev": 0.04, "bonds_of_the_added_Ir": "O at 1.90, O at 1.98, O at 1.99, O at 2.02 Å", "other_minima": [{"uncorrected_energy_over_this_in_hse06_ev": -0.25, "unpaired_electrons": 2, "carriers": "some trapped elsewhere in the film"}], "unpaired_electrons_tried_in_either_method": [0, 2, 4], "starts": {"HSE06": 2, "r²SCAN": 14}, "largest_force_ev_per_angstrom": 0.016, "relaxed_positions_of_atoms_that_moved_over_0.15_angstrom": {"O2": [9.52, 5.22, 8.9], "O8": [0.28, 7.36, 8.72], "O13": [5.58, 3.58, 8.67], "O24": [9.67, 9.82, 8.41], "O26": [4.71, 3.41, 4.16], "O27": [6.29, 4.61, 1.34], "O29": [2.47, 4.12, 1.81], "O40": [1.83, 4.65, 8.29], "O42": [4.0, 5.62, 9.45], "O54": [6.8, 5.78, 9.53], "O61": [7.72, 7.53, 7.89], "O62": [6.01, 3.49, 6.15], "O72": [3.9, 6.42, 2.02], "Ti73": [6.62, 4.84, 7.97], "Ti75": [2.24, 0.9, 5.43], "Ti79": [5.81, 1.97, 4.66], "Ti97": [2.92, 3.39, 3.48], "Ti100": [2.53, 6.2, 9.12], "Ir108": [4.31, 4.5, 1.52]}}]}